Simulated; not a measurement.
{"formula": "Sr3Ga3N5", "space_group": "P-1", "property": "effective masses", "method": {"name": "r²SCAN without spin–orbit coupling or phonons, as the bare bands' conductivity masses, averaged over each edge's carriers at 300 K", "program": "The DFT code and BoltzTraP2 26.3.1", "known_error": "In our tests against HSE06 with spin–orbit coupling, r²SCAN's mean masses were 8% off for the electrons of 12 semiconductors and 13% off for the holes of nine, which were mostly too light."}, "notes": ["A carrier's mass is the harmonic mean over directions.", "The distance to the next band is the least at one k-point, among the states within 0.1 eV of the edge.", "The remaining notes are on the crystal's structure and ground state.", "The gap in r²SCAN is typically 20 to 30% too narrow, by our tests."], "structure": {"cell": {"a": 5.932, "b": 7.212, "c": 8.684, "alpha": 108.36, "beta": 103.6, "gamma": 95.26}, "sites": [["Sr", "2i", 0.1563, 0.1548, 0.2025], ["Sr", "2i", 0.1681, 0.3623, 0.8733], ["Sr", "2i", 0.3185, 0.911, 0.6087], ["Ga", "2i", 0.2089, 0.455, 0.5686], ["Ga", "2i", 0.3775, 0.6212, 0.2844], ["Ga", "2i", 0.4088, 0.8159, 0.973], ["N", "2i", 0.1139, 0.5525, 0.3817], ["N", "2i", 0.2458, 0.7231, 0.11], ["N", "2i", 0.2658, 0.0267, 0.9061], ["N", "2i", 0.3389, 0.213, 0.5272], ["N", "2i", 0.4553, 0.6094, 0.7771]], "relaxed_in": "r²SCAN", "starting_structure": "a measured one from the Crystallography Open Database"}, "values": {"electron_mass_mₑ": 0.24, "electron_masses_by_direction_mₑ": {"at 36° from c": 0.21, "at 35° from the normal to the bc plane": 0.24, "at 22° from b": 0.27}, "electron_density_of_states_mass_mₑ": 0.23, "effective_density_of_conduction_states_at_300_K_per_cm3": 2.8e+18, "conduction_bottom_at": "Γ", "distance_to_the_next_conduction_band_eV": 1.6, "hole_mass_mₑ": 1.5, "hole_masses_by_direction_mₑ": {"at 37° from the normal to the ac plane": 0.74, "at 18° from a": 1.8, "at 33° from b": 9.9}, "hole_density_of_states_mass_mₑ": 2.2, "effective_density_of_valence_states_at_300_K_per_cm3": 8.4e+19, "valence_top_at": "Γ", "distance_to_the_next_valence_band_eV": 0.13}, "ground_state": {"method": "r²SCAN", "program": "dft", "energy_above_hull_meV_per_atom": 0, "magnetic_order": "none"}, "run_times": {"this_property": ["r²SCAN single point with band energies, 5 runs (22 atoms, 36 k-points): from 15 s (bands at 101 k-points) to 39 s (bands at 303 k-points) on 16 vCPUs (AMD EPYC), summing to 2.7 min.", "BoltzTraP2, band interpolation and Boltzmann transport (22 atoms, 6 bands, 635 irreducible k-points): 10 s on 4 vCPUs (AMD EPYC).", "Together these used 44 vCPU-minutes."]}}